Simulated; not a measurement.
{"formula": "Na3Ce2ThSe6", "space_group": "C2/m", "property": "band gap", "method": {"name": "HSE06, without phonons or spin–orbit coupling", "program": "dft", "known_error": "In our tests HSE06 left no gap in two magnets that are measured to have one of about 1 eV or more."}, "notes": ["The calculation keeps the crystal's symmetry, so it could miss a gap that needs orbitals or charges to order, or atoms to pair.", "The remaining notes are on the crystal's structure and ground state.", "r²SCAN leaves the 4f electron of trivalent Ce at the Fermi level, which can make an insulator a metal. A partly filled 4f shell has several states in r²SCAN, and a calculation can end in one that is up to 0.1 eV per atom above the lowest.", "r²SCAN+rVV10 can give a metal moments that are too large, or that the real one lacks, and can choose the wrong order."], "caution": "The crystal's structure or ground state is in some doubt; see the notes after the results.", "structure": {"cell": {"a": 7.378, "b": 12.781, "c": 7.312, "beta": 109.68}, "sites": [["Na", "2a", 0, 0, 0], ["Na", "4g", 0, 0.3315, 0], ["Ce", "4h", 0, 0.1666, 0.5], ["Th", "2d", 0, 0.5, 0.5], ["Se", "4i", 0.2547, 0, 0.7432], ["Se", "8j", 0.2447, 0.3369, 0.7444]], "relaxed_in": "r²SCAN+rVV10", "starting_structure": "a calculated one from the Alexandria database"}, "values": {"band_gap_eV": 0.0}, "ground_state": {"method": "r²SCAN+rVV10", "program": "dft", "energy_above_hull_meV_per_atom": 23, "band_gap_eV": 0.0, "band_gap_with_spin_orbit_eV": 0.0, "magnetic_order": "antiferromagnetic", "kind_of_order_is_decided_in_this_method": false}, "notes_on_the_results": {"notes": ["The remaining notes are on the crystal's structure and ground state.", "The magnetic order is undecided, since the lowest states are too close to rank with confidence.", "The ground state's Fermi level lies about 0.3 eV above a gap of about 0.4 eV, with 2 electrons between them for every 24 atoms."]}, "run_times": {"this_property": ["HSE06 single point with band energies, 2 runs (24 atoms, 24 k-points, bands at 8 k-points, spin-polarised): 31 to 44 min each on 32 vCPUs (Intel Xeon).", "PBEsol+U single point, 2 runs (24 atoms, 4 k-points, spin-polarised): 52 s to 4.3 min each on 4 vCPUs (Intel Xeon).", "PBEsol+U search for the lowest filling of the orbitals (24 atoms, 4 k-points, spin-polarised, light settings): 3.1 min on 4 vCPUs (Intel Xeon).", "Together these used 41 vCPU-hours."]}}